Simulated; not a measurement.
{"film": "amorphous In–Ga–Zn oxide (In:Ga:Zn = 3:1:1)", "defect": "two H in an oxygen vacancy", "method": "Plane-wave PAW DFT in VASP 6.6.1, with the potentials In_d, Ga_d_GW, Zn, O and H, at 450 eV, in a periodic amorphous cell of about 72 metal atoms, made self-consistent at the one k-point (¼, ¼, ¼). Each run begins with a rough one in PBEsol, which in a charged cell gives a BRMIX warning, as it starts from neutral atoms. Every run is a single point at a structure that r²SCAN relaxed in our DFT code, in a cell that a learned potential had quenched. A defect's structure is a minimum from a search about one site. It needn't be the lowest there, nor its charge the stable one. The cell has one defect for about 100 O, and a uniform background cancels any charge. Its O are matched to the perfect film's by the least movement, which also names any vacant site, and a distance from the defect is from the nearest of that site and its H. r²SCAN and LAK are meta-GGAs, and HSE06 is a screened hybrid. A quadrupole coupling, as NMR sees it, is C_Q = eQV_zz/h, where V_zz is the largest principal value in size of the electric field gradient at the nucleus, with the atoms at rest and no spin. η is that tensor's asymmetry, from 0 to 1, and near 1 the sign of C_Q means little. Q is 2.85783 for ²H, −25.58 for ¹⁷O, 772 for ¹¹⁵In, 107 for ⁷¹Ga and 122 for ⁶⁷Zn, in mb (Pyykkö, Mol. Phys. 116, 1328, 2018), the last good to 8%. The cores are frozen, so their polarisation is left out. The atoms described are any H, any hydroxyl's O, the nearest metal to any H on metal and, where electrons are trapped, the nearby metal or pair of metals whose spheres gain most s electrons in r²SCAN. Beside an H, those must also match the metals that hold the electrons in our DFT code. If that leaves no O or no metal, the most changed one is added, which is that within 4 Å whose 1s level the defect moves most, up or down. In, Ga and Zn count as bonded to O within 2.65, 2.35 and 2.5 Å, and to H within 2.45, 2.2 and 2.25, and H to O within 1.3.", "film's_making": "The film is modelled by 8 cubic, periodic and stoichiometric cells of 168 atoms, with no surface and no hydrogen of their own. A learned potential cooled each from a melt, at 10 K/ps from 1,900 to 700 K, at no pressure. r²SCAN relaxed the cells to zero pressure, though a cube keeps a shear stress of about 1 GPa, and aged them: it put a vacancy (neutral, and +2) or a proton at each O, or a hydride beside each metal atom, relaxed, undid that and relaxed again, and kept any form that was over 0.04 eV lower with no O–O or metal–metal bond. A wider search can still find lower ones. A sputtered or ALD film isn't made so, and its structure may differ.", "known_errors": "Against PySCF's r²SCAN with all electrons in 11 small molecules, the gradients at In, Ga and Zn were on average 10 to 12% too small with the usual potentials, and 2 to 4% with semicore ones, which free the next s and p shells. With either they were about 4% too small at O, and 3% too large at H. In four cells of amorphous InGaZnO₄, semicore potentials raised In's by 10%, Ga's by 9% and Zn's by 4%. No value here is corrected for that. In five defects' cells with the usual potentials, a cutoff of 600 eV or four k-points moved an element's in r²SCAN by under 1% on average. No larger cell was tried, and no second code has repeated a film.", "lab_check": "Against seven measured couplings of Zn, Ga and O in crystalline oxides and hydroxides, r²SCAN's median miss was 20%, which misses our bar of 15%, LAK's 20% and HSE06's 18%. r²SCAN's were 20 to 26% too small at three Ga, 43% at the one Zn, and up to 17% too large at three O. With semicore potentials, which we tried afterwards, its median miss was 18%. We found none at In or H, or in a film.", "series": "Quadrupole couplings: pairs of H in oxygen vacancies in amorphous In–Ga–Zn oxide (In:Ga:Zn = 3:1:1)", "cell": {"name": "cell 4, site 144", "atoms_with_no_defect": "In42 Ga14 Zn14 O98", "side_Å": 13.01, "film's_density_g/cm³": 6.27}, "charge": "0", "hydrogen_is": "two H on metals", "metals_about_the_vacant_site_in_the_perfect_film": "InZn3", "atoms_within_4_Å_of_the_defect_or_described_below,_by_their_numbers_in_this_cell,_xyz_in_Å": "the vacant site: -0.30 0.64 0.26; H 167: 0.00 0.00 0.00; H 168: -2.37 0.87 0.24; Zn 57: -0.77 -0.40 -1.46; In 23: -1.71 0.76 1.86; Ga 47: -3.93 0.43 -0.60; Zn 56: 1.28 0.32 1.32; O 103: -2.74 -0.12 -1.89; O 116: -4.48 2.10 0.20; O 92: 0.09 0.89 2.85; O 125: 2.42 1.12 -0.02; O 117: -0.27 2.94 -1.18; O 154: -1.70 -1.63 1.38; Zn 65: 1.39 2.79 -0.16; O 80: -1.90 2.95 2.02; Zn 64: 2.31 -0.29 -1.53; O 139: 0.74 0.21 -2.70; O 112: -4.81 -0.51 0.73; O 126: 1.78 -1.41 2.02; O 150: -3.41 0.08 3.03; O 102: -1.03 -2.34 -1.88; In 14: -3.69 3.84 1.19; Zn 68: 0.58 2.13 -2.73; O 94: 2.83 -1.91 -0.62; In 9: -0.01 -2.47 2.44; In 6: -3.68 -1.84 2.02; In 8: -5.26 1.10 2.23; O 97: 1.21 3.57 1.63; O 122: -5.43 0.76 -1.82; In 21: -1.73 -3.32 -0.13; O 147: -2.89 4.63 -0.61; O 143: -0.06 -3.88 0.92", "nuclei": [{"nucleus": "²H of atom 167", "is": "an H on metal", "neighbours_(and_how_many_O_each_metal_has)": "Zn at 1.70 Å (3 O), Zn at 1.87 Å (4 O); nearest O at 2.67 and 2.73 Å", "C_Q_MHz": {"r²SCAN": 0.059, "LAK": 0.061, "HSE06": 0.063}, "η": {"r²SCAN": 0.16, "LAK": 0.17, "HSE06": 0.15}}, {"nucleus": "²H of atom 168", "is": "an H on metal", "neighbours_(and_how_many_O_each_metal_has)": "In at 1.75 Å (4 O), Ga at 1.83 Å (4 O); nearest O at 2.38 and 2.44 Å", "C_Q_MHz": {"r²SCAN": 0.076, "LAK": 0.079, "HSE06": 0.078}, "η": {"r²SCAN": 0.16, "LAK": 0.16, "HSE06": 0.17}}, {"nucleus": "¹⁷O of atom 92", "is": "the most changed O within 4 Å", "neighbours_(and_how_many_O_each_metal_has)": "Zn at 2.02 Å (4 O), In at 2.06 Å (4 O), In at 2.22 Å (6 O), Zn at 2.22 Å (5 O)", "from_the_defect_Å": 2.63, "in_the_perfect_film": "In at 2.08 Å (5 O), Zn at 2.10 Å (5 O), Zn at 2.11 Å (5 O), In at 2.13 Å (6 O)", "moved_from_there_Å": 0.2, "in_the_perfect_film_in_r²SCAN": {"C_Q_MHz": 4.26, "η": 0.05}, "C_Q_MHz": {"r²SCAN": 5.19, "LAK": 4.91, "HSE06": 5.38}, "η": {"r²SCAN": 0.31, "LAK": 0.3, "HSE06": 0.33}}, {"nucleus": "⁶⁷Zn of atom 57", "is": "the nearest metal to an H on metal", "neighbours": "O at 2.00, 2.03 and 2.04 Å; H at 1.70 Å; nearest metal Zn at 3.08 Å", "from_the_defect_Å": 1.7, "in_the_perfect_film": "O at 1.96, 2.03, 2.03 and 2.04 Å; nearest metal Zn at 3.12 Å", "moved_from_there_Å": 0.15, "in_the_perfect_film_in_r²SCAN": {"C_Q_MHz": 20.6, "η": 0.44}, "C_Q_MHz": {"r²SCAN": -14.4, "LAK": -14.6, "HSE06": -14.9}, "η": {"r²SCAN": 0.52, "LAK": 0.53, "HSE06": 0.52}}, {"nucleus": "¹¹⁵In of atom 23", "is": "the nearest metal to an H on metal", "neighbours": "O at 2.06, 2.17, 2.20 and 2.44 Å; H at 1.75 Å; nearest metal Zn at 3.07 Å", "from_the_defect_Å": 1.75, "in_the_perfect_film": "O at 2.08, 2.08, 2.17, 2.18 and 2.36 Å; nearest metal Zn at 3.01 Å", "moved_from_there_Å": 0.16, "in_the_perfect_film_in_r²SCAN": {"C_Q_MHz": -169, "η": 0.67}, "C_Q_MHz": {"r²SCAN": -349, "LAK": -348, "HSE06": -365}, "η": {"r²SCAN": 0.3, "LAK": 0.3, "HSE06": 0.3}}], "other_atoms_within_4_Å": {"columns": "the atom (and its neighbours), its distance from the defect in Å, C_Q in MHz in the perfect film in r²SCAN, the same here in r²SCAN, LAK and HSE06, and η here in r²SCAN", "rows": ["Ga 47 (4 O and 1 H, was 4 O) 1.83 -24.1 -22.4 -22.5 -23.8 0.35", "Zn 56 (4 O and 1 H, was 5 O) 1.87 17.8 -21.5 -21.8 -22.2 0.75", "O 103 (InGaZn) 2.38 4.79 4.17 3.86 4.36 0.50", "O 116 (In2Ga2) 2.44 3.61 2.62 2.40 2.77 0.35", "O 125 (InZn3) 2.67 2.26 1.96 1.90 2.03 0.28", "O 117 (GaZn2) 2.71 4.88 4.29 4.02 -4.44 0.98", "O 154 (In4) 2.73 2.79 -2.99 -2.86 -3.11 0.91", "Zn 65 (4 O) 2.78 26.0 26.9 27.4 27.2 0.07", "O 80 (In4) 2.78 2.52 1.74 1.68 1.79 0.73", "Zn 64 (4 O) 2.78 -14.3 -15.6 -15.7 -16.1 0.26", "O 139 (Zn4) 2.81 -0.81 0.61 0.55 0.66 0.20", "O 112 (In2Ga) 2.84 3.09 3.12 2.91 3.23 0.66", "O 126 (In2GaZn) 3.04 2.44 2.25 2.14 2.36 0.78", "O 150 (In3Zn) 3.08 -3.20 -2.23 -2.17 -2.26 0.53", "O 102 (In3Zn) 3.17 2.62 2.63 2.45 2.68 0.87", "In 14 (6 O) 3.38 153 173 169 183 0.52", "Zn 68 (4 O) 3.46 25.1 45.9 46.7 46.3 0.22", "O 94 (Ga2Zn) 3.47 4.18 4.36 4.02 4.57 0.38", "In 9 (5 O) 3.48 211 217 216 231 0.38", "In 6 (5 O) 3.50 299 279 276 292 0.93", "In 8 (6 O) 3.51 202 210 208 220 0.35", "O 97 (In2Zn2) 3.57 1.93 -1.60 -1.53 -1.59 0.67", "O 122 (In2Ga2, was In2Ga) 3.69 3.32 2.62 2.46 2.79 0.72", "In 21 (6 O) 3.75 220 212 210 222 0.97", "O 147 (In2Ga) 3.89 -3.85 -3.87 -3.64 -4.00 0.80", "O 143 (In3) 3.99 5.33 5.28 4.80 5.59 0.53"]}, "run_times": ["r²SCAN ground state, with core levels and field gradients, in VASP, 2 runs (168 to 169 atoms): 729 to 842 s each on 16 vCPUs (AMD EPYC, Intel Xeon).", "LAK ground state, with core levels and field gradients, in VASP (169 atoms): 697 s on 16 vCPUs (Intel Xeon).", "HSE06 ground state, with core levels and field gradients, in VASP (169 atoms): 3,499 s on 16 vCPUs (Intel Xeon)."]}